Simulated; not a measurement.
{"material": "amorphous SiO₂/largely crystalline HfO₂ with an oxide layer of 75% Al and 25% La", "family": "dipole layers between amorphous silica and largely crystalline hafnia", "design": {"dopant": "Al", "codopant": "La", "share": 25}, "added_cations_1e14_per_cm2": {"Al": 5.44, "La": 1.81}, "method": "Learned potentials made this structure. NEP89 quenched the two films, and PET-MAD relaxed them, and then, with every mass set to 25 u, melted the middle of the stack at 5000 K, held it at 3200 K for 4.5 ps, cooled it to 1400 K in 9 ps and then to 100 K, and relaxed it. r²SCAN at 500 eV (PAW, Γ point, dipole correction) then relaxed it for up to 12 steps, towards 0.12 eV/Å. Atoms tagged 0 stayed where the potentials put them, and those tagged 2 moved as one body. The undoped stacks' and crystalline oxides' values were calculated beforehand in the DFT code, with the same PAW files. A threshold shift is the vacuum step of a blank, which is the same stack with a layer of HfO₂, less this stack's.", "check_against_measurements": "This method missed its check: for six elements, differences between mean shifts were 0.32 V off, where 0.25 was allowed and predicting no change gives 0.44. That supports a large change's direction, and not its size. The other quantities are unchecked. Measured with Al alone, in other stacks: +40 mV for each 10¹⁴/cm² (Suarez-Segovia et al., IEEE Electron Device Letters), and +0.12 V for 0.56 nm of its oxide (Zheng et al., IEEE Transactions on Electron Devices, 2022).", "limits": "There is no silicon channel, gate metal or fixed charge, and the layer was put at the interface by hand. The potentials have no explicit long-range electrostatics. PET-MAD's energies favour large dipoles more than r²SCAN's do, so it probably exaggerates differences between layers. The slab's free faces can set its gap. The melt's height is fixed by an assumed volume for each oxide, which the added thickness mostly repeats.", "note": "This is one small glass. Its step scatters from glass to glass by 0.6 to 1.2 V, depending on the layer, so only the mean of many is a prediction. A state's shares are as the DFT code divides it among the atoms, and another division would give other shares.", "zero_of_the_shifts": "The blank only adds HfO₂ to HfO₂, which should shift nothing, yet its vacuum step lies 0.26 ± 0.05 V from that of the stack with no layer, for an unknown cause. So the zero of these shifts is unsure by about that much, and those from the blank were mostly more negative than the measured ones. This layer's mean shift is negative from the blank and positive from the stack with no layer, so the calculation doesn't show which way it moves a threshold.", "threshold_shift_of_all_cells_V": {"mean": -0.22, "standard_error": 0.081, "cells": 126, "mean_from_the_stack_with_no_layer": 0.052}, "r2SCAN": {"vacuum_step_hafnia_less_silica_eV": -1.277, "slab_gap_eV": 3.722, "highest_filled_state_shares": {"O": 0.94, "Si": 0.03, "Hf": 0.0, "La": 0.02, "Al": 0.0}, "lowest_empty_state_shares": {"O": 0.04, "Si": 0.0, "Hf": 0.0, "La": 0.95, "Al": 0.0}, "threshold_shift_V": -0.545, "largest_force_left_eV_per_angstrom": 0.093, "dopants": {"Al": {"effective_coordination_number": 3.79, "oxygen_bond_angstrom": 1.765, "share_of_its_oxygens_on_Si": 0.77, "share_of_its_oxygens_on_Hf": 0.32}, "La": {"effective_coordination_number": 4.88, "oxygen_bond_angstrom": 2.476, "share_of_its_oxygens_on_Si": 0.82, "share_of_its_oxygens_on_Hf": 0.09}}, "Si_O_Si_bridges": 36, "oxygens_on_one_Si": 25, "O_O_bonds": 0}, "structure_from_the_learned_potentials": {"cell_angstrom": [10.5, 10.5, 29.0], "elements": "O O Si O O O O O O Si Si Si Si O O Si O Si O O O Si Si O O Si O O Si O O O O Si O Si Si O O Si O O O O O O O O Si O O O Si O O O O Si Si Si Si O Si Si O O O O O Si O O Hf O O Hf O Hf Hf O O O Hf Hf O O Hf O Hf O Hf O O O Hf O Hf O O O O O Hf O O O O O O O O O O O O O O O O Hf O O Hf Hf O O O Hf O O Hf Hf O O O Hf O O Hf Hf O Hf Hf Hf O O O O La La O O O O O Al Al O Al O O Al Al Al", "tags": "11001001010010001110111011101010100111100110100101100101011000010011101021212121212121112222221211111221222211121111211111121122221122221221212211111111111111111111", "positions_angstrom": [[8.462, 4.321, 11.483], [4.362, 8.522, 9.999], [0.344, 5.976, 6.306], [9.718, 9.804, 5.495], [8.473, 9.482, 12.058], [4.152, 6.838, 7.993], [7.251, 0.693, 5.379], [6.521, 6.356, 11.426], [0.529, 8.757, 7.614], [10.004, 9.262, 11.513], [0.458, 9.596, 8.986], [3.5, 6.407, 6.566], [9.495, 0.117, 16.692], [6.832, 5.11, 6.856], [0.654, 3.058, 8.038], [5.507, 4.121, 6.725], [7.043, 10.332, 9.856], [1.522, 6.629, 11.985], [7.835, 5.583, 9.242], [6.113, 8.684, 7.999], [1.642, 2.279, 10.419], [7.34, 0.062, 11.45], [7.284, 5.13, 10.69], [4.323, 5.068, 6.109], [0.63, 7.293, 16.625], [3.024, 8.908, 10.856], [10.19, 2.645, 12.491], [5.189, 3.599, 8.233], [0.462, 2.091, 9.319], [5.562, 2.706, 5.853], [5.267, 6.948, 13.933], [8.28, 10.356, 7.582], [7.849, 1.603, 11.685], [6.818, 10.139, 8.266], [4.544, 0.043, 5.463], [8.98, 2.758, 11.469], [3.044, 2.213, 14.566], [2.962, 7.572, 11.889], [9.727, 9.178, 9.909], [5.759, 1.071, 6.016], [3.595, 9.379, 7.613], [1.311, 6.092, 13.505], [4.469, 2.289, 11.519], [9.48, 6.137, 7.236], [2.825, 1.37, 15.998], [8.721, 3.647, 7.586], [3.735, 7.748, 5.604], [1.762, 9.032, 9.855], [0.486, 8.895, 5.979], [6.154, 3.93, 10.674], [1.755, 5.558, 10.826], [1.92, 6.02, 6.784], [4.563, 8.34, 8.417], [6.246, 3.143, 13.361], [1.916, 9.595, 5.535], [4.357, 4.804, 12.16], [0.292, 7.362, 5.41], [6.174, 7.413, 15.177], [5.385, 3.503, 12.049], [8.717, 0.44, 6.111], [3.476, 9.358, 5.985], [0.119, 4.393, 5.828], [10.071, 3.192, 6.822], [6.024, 3.013, 14.981], [9.642, 1.796, 6.109], [0.574, 0.648, 8.61], [6.189, 1.616, 15.812], [3.216, 10.235, 11.68], [2.319, 2.029, 13.156], [8.234, 5.179, 7.723], [0.232, 7.837, 12.042], [5.866, 0.78, 7.612], [6.562, 5.965, 22.094], [7.017, 4.056, 15.677], [4.813, 7.078, 21.803], [3.351, 4.118, 16.786], [6.561, 4.592, 23.566], [4.903, 4.146, 19.479], [1.315, 3.301, 23.194], [3.272, 8.941, 16.162], [3.064, 4.592, 23.565], [4.251, 0.972, 14.097], [8.314, 8.552, 23.19], [4.636, 10.323, 15.772], [1.316, 9.807, 21.608], [2.569, 5.784, 15.974], [6.46, 1.68, 17.946], [9.939, 3.256, 19.379], [3.062, 5.965, 22.092], [3.063, 9.842, 23.566], [10.063, 0.718, 22.09], [10.063, 4.595, 23.567], [3.063, 2.151, 23.621], [6.563, 7.401, 23.619], [1.133, 9.879, 19.474], [1.315, 4.556, 21.61], [8.491, 4.498, 19.453], [6.644, 8.626, 19.778], [7.729, 6.81, 15.082], [3.202, 3.308, 20.04], [10.274, 9.695, 17.826], [8.311, 4.556, 21.611], [8.314, 3.301, 23.194], [9.994, 8.558, 19.994], [10.063, 2.153, 23.618], [3.062, 7.401, 23.617], [4.813, 1.83, 21.804], [10.063, 7.404, 23.618], [8.162, 0.537, 17.655], [4.516, 8.017, 18.561], [3.878, 5.436, 18.29], [8.312, 9.806, 21.606], [6.047, 9.031, 15.314], [10.026, 0.593, 20.074], [10.298, 1.452, 16.302], [1.729, 7.993, 18.808], [8.313, 7.081, 21.803], [3.084, 0.033, 20.03], [6.455, 5.725, 19.852], [2.889, 7.386, 17.27], [4.81, 3.017, 17.766], [6.532, 0.623, 19.83], [8.432, 9.743, 19.44], [6.563, 0.716, 22.094], [1.503, 1.167, 18.48], [1.698, 3.488, 17.711], [10.062, 9.844, 23.56], [1.314, 8.551, 23.19], [4.813, 9.803, 21.609], [1.315, 1.833, 21.803], [6.477, 7.141, 18.396], [1.336, 2.792, 19.644], [4.814, 4.554, 21.608], [6.564, 2.151, 23.62], [6.564, 9.842, 23.565], [4.814, 8.549, 23.192], [9.914, 5.926, 19.875], [8.313, 1.832, 21.802], [3.063, 0.716, 22.094], [10.13, 7.332, 18.393], [1.313, 7.081, 21.802], [4.887, 9.73, 19.521], [10.062, 5.967, 22.094], [4.814, 3.3, 23.192], [5.64, 6.762, 16.574], [5.975, 10.376, 12.244], [9.214, 9.703, 15.42], [1.921, 3.452, 15.175], [9.933, 7.762, 14.675], [3.456, 3.978, 9.81], [9.53, 2.381, 9.966], [9.932, 5.218, 15.282], [0.417, 0.009, 11.92], [4.355, 3.348, 15.029], [5.065, 0.208, 17.73], [1.168, 5.073, 14.946], [5.033, 6.431, 12.351], [8.257, 8.1, 18.027], [1.051, 1.641, 12.089], [8.307, 5.54, 17.683], [6.842, 3.238, 19.211], [8.281, 5.252, 15.898], [1.349, 1.902, 16.858], [4.461, 0.702, 12.348]]}, "structure_after_r2SCAN": {"cell_angstrom": [10.5, 10.5, 29.0], "elements": "O O Si O O O O O O Si Si Si Si O O Si O Si O O O Si Si O O Si O O Si O O O O Si O Si Si O O Si O O O O O O O O Si O O O Si O O O O Si Si Si Si O Si Si O O O O O Si O O Hf O O Hf O Hf Hf O O O Hf Hf O O Hf O Hf O Hf O O O Hf O Hf O O O O O Hf O O O O O O O O O O O O O O O O Hf O O Hf Hf O O O Hf O O Hf Hf O O O Hf O O Hf Hf O Hf Hf Hf O O O O La La O O O O O Al Al O Al O O Al Al Al", "tags": "11001001010010001110111011101010100111100110100101100101011000010011101021212121212121112222221211111221222211121111211111121122221122221221212211111111111111111111", "positions_angstrom": [[8.479, 4.344, 11.47], [4.344, 8.502, 10.004], [0.344, 5.976, 6.306], [9.718, 9.804, 5.495], [8.446, 9.539, 12.048], [4.152, 6.838, 7.993], [7.251, 0.693, 5.379], [6.573, 6.389, 11.436], [0.529, 8.757, 7.614], [9.966, 9.314, 11.484], [0.458, 9.596, 8.986], [3.5, 6.407, 6.566], [9.345, 0.345, 16.641], [6.832, 5.11, 6.856], [0.654, 3.058, 8.038], [5.507, 4.121, 6.725], [7.022, 10.345, 9.855], [1.463, 6.696, 11.936], [7.848, 5.605, 9.233], [6.113, 8.684, 7.999], [1.615, 2.307, 10.413], [7.302, 0.108, 11.446], [7.306, 5.154, 10.682], [4.323, 5.068, 6.109], [0.528, 7.54, 16.625], [3.01, 8.944, 10.855], [10.15, 2.646, 12.495], [5.189, 3.599, 8.233], [0.445, 2.089, 9.314], [5.562, 2.706, 5.853], [5.222, 7.113, 13.878], [8.28, 10.356, 7.582], [7.799, 1.649, 11.665], [6.818, 10.139, 8.266], [4.544, 0.043, 5.463], [8.958, 2.772, 11.46], [2.988, 2.363, 14.521], [2.883, 7.646, 11.899], [9.702, 9.207, 9.884], [5.759, 1.071, 6.016], [3.595, 9.379, 7.613], [1.221, 6.132, 13.429], [4.458, 2.351, 11.488], [9.48, 6.137, 7.236], [2.72, 1.527, 15.94], [8.721, 3.647, 7.586], [3.735, 7.748, 5.604], [1.757, 9.05, 9.844], [0.486, 8.895, 5.979], [6.169, 3.969, 10.651], [1.718, 5.65, 10.755], [1.92, 6.02, 6.784], [4.563, 8.34, 8.417], [6.205, 3.238, 13.338], [1.916, 9.595, 5.535], [4.362, 4.886, 12.121], [0.292, 7.362, 5.41], [6.083, 7.602, 15.146], [5.368, 3.57, 12.006], [8.717, 0.44, 6.111], [3.476, 9.358, 5.985], [0.119, 4.393, 5.828], [10.071, 3.192, 6.822], [5.944, 3.196, 14.95], [9.642, 1.796, 6.109], [0.574, 0.648, 8.61], [6.093, 1.826, 15.806], [3.216, 10.293, 11.642], [2.274, 2.167, 13.114], [8.234, 5.179, 7.723], [0.172, 7.888, 12.003], [5.866, 0.78, 7.612], [6.38, 6.323, 22.048], [6.899, 4.282, 15.631], [4.631, 7.437, 21.757], [3.239, 4.349, 16.719], [6.379, 4.95, 23.52], [4.735, 4.437, 19.44], [1.133, 3.66, 23.148], [3.151, 9.108, 16.083], [2.882, 4.95, 23.519], [4.198, 1.113, 14.063], [8.131, 8.91, 23.144], [4.521, 10.494, 15.761], [1.134, 10.165, 21.562], [2.42, 5.989, 15.898], [6.315, 1.952, 17.928], [9.824, 3.625, 19.291], [2.88, 6.323, 22.046], [2.88, 10.2, 23.52], [9.881, 1.077, 22.044], [9.881, 4.953, 23.521], [2.881, 2.51, 23.575], [6.381, 7.759, 23.573], [0.98, 10.179, 19.432], [1.132, 4.914, 21.564], [8.333, 4.802, 19.415], [6.465, 8.943, 19.741], [7.644, 7.025, 15.05], [3.01, 3.626, 19.984], [10.117, 9.943, 17.796], [8.129, 4.915, 21.566], [8.131, 3.659, 23.148], [9.835, 8.888, 19.986], [9.881, 2.511, 23.572], [2.88, 7.759, 23.571], [4.631, 2.188, 21.758], [9.881, 7.762, 23.572], [8.023, 0.799, 17.612], [4.35, 8.3, 18.505], [3.708, 5.699, 18.227], [8.129, 10.164, 21.56], [5.936, 9.214, 15.298], [9.876, 0.944, 20.016], [10.16, 1.66, 16.206], [1.58, 8.302, 18.786], [8.13, 7.439, 21.757], [2.913, 0.386, 19.981], [6.274, 6.034, 19.808], [2.698, 7.601, 17.224], [4.667, 3.272, 17.744], [6.339, 0.944, 19.796], [8.269, 10.043, 19.412], [6.381, 1.074, 22.048], [1.327, 1.414, 18.354], [1.578, 3.721, 17.62], [9.88, 10.203, 23.514], [1.132, 8.91, 23.144], [4.631, 10.161, 21.563], [1.132, 2.191, 21.757], [6.306, 7.444, 18.364], [1.178, 3.021, 19.536], [4.632, 4.912, 21.562], [6.382, 2.509, 23.574], [6.382, 10.2, 23.519], [4.632, 8.907, 23.147], [9.72, 6.267, 19.854], [8.131, 2.19, 21.757], [2.881, 1.074, 22.048], [9.985, 7.653, 18.382], [1.131, 7.439, 21.756], [4.706, 10.017, 19.478], [9.88, 6.325, 22.048], [4.632, 3.658, 23.146], [5.535, 6.951, 16.534], [5.94, 10.427, 12.242], [9.072, 9.874, 15.404], [1.819, 3.591, 15.139], [9.854, 7.963, 14.629], [3.41, 4.017, 9.779], [9.515, 2.371, 9.961], [9.827, 5.42, 15.277], [0.402, 0.045, 11.892], [4.266, 3.522, 14.974], [4.929, 0.457, 17.691], [1.045, 5.207, 14.903], [5.076, 6.483, 12.33], [8.1, 8.378, 18.03], [1.025, 1.684, 12.068], [8.164, 5.801, 17.641], [6.702, 3.538, 19.169], [8.168, 5.476, 15.877], [1.218, 2.156, 16.722], [4.44, 0.776, 12.328]]}, "run_times": ["melt and quench of 2 cells with the learned potential PET-MAD, 64 runs (164 atoms): 3,128 to 5,920 s each on 4 vCPUs (AMD EPYC).", "r²SCAN relaxation, 128 runs (164 atoms): 128 to 1,549 s each on 16 vCPUs (AMD EPYC, Intel Xeon).", "HSE06 single point, 4 runs (164 atoms): 584 to 747 s each on 16 vCPUs (Intel Xeon)."]}